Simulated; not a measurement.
{"formula": "KCuFeS2", "space_group": "I-4m2", "property": "relaxed structure and formation energy", "method": {"name": "r²SCAN", "program": "dft", "known_error": "On compounds other than oxides and halides in our tests, it missed measured formation enthalpies by 0.06 eV per atom and volumes by 1.6% on average. Its competing phases and elements may have used any of our builds. Put on one zero, their energies agreed within 0.13 meV per atom in nine of ten, but about one magnetic run in fifty ended in another state."}, "notes": ["A learned potential took the relaxation's first steps, and DFT finished it. No distortion of lower symmetry was looked for, except any that an order of spins or orbitals brings, so the crystal may be unstable against one.", "The hull is built from a list of measured and predicted phases of these elements, in the same method. Most of those were relaxed by a learned potential and then loosely by DFT, which in a few left the potential's cell as it was.", "In our tests the cohesive energies of 22 transition metals missed by 0.4 eV per atom on average, and a compound carries its elements' errors in proportion.", "Our list of phases has no other structure of this formula, so none was compared.", "The relaxed crystal is itself among the listed phases, one from the Materials Project.", "Its gap is called direct or indirect in the zone of the magnetic cell, which is twice as large as the crystal's primitive cell and folds its bands.", "r²SCAN's large moments can open a gap in a chalcogenide or pnictide of Fe, Co or Ni that is really a metal, as FeSe is, though a real gap may also be over twice as wide.", "r²SCAN can choose the wrong magnetic order, or give one to a crystal that really has none."], "caution": "Some of these results are doubtful; see the notes after them.", "structure": {"cell": {"a": 3.897, "c": 13.057}, "sites": [["K", "2a", 0, 0, 0], ["Cu", "2c", 0, 0.5, 0.25], ["Fe", "2d", 0, 0.5, 0.75], ["S", "4e", 0, 0, 0.3514]], "relaxed_in": "r²SCAN", "before_relaxation": {"source": "a calculated one from the Alexandria database", "space_group": "I-4m2", "cell": {"a": 3.863, "c": 13.317}, "sites": [["K", "2a", 0, 0, 0], ["Cu", "2c", 0, 0.5, 0.25], ["Fe", "2d", 0, 0.5, 0.75], ["S", "4e", 0, 0, 0.3526]]}}, "values": {"formation_energy_eV_per_atom": -0.784, "energy_above_hull_meV_per_atom": 50, "cohesive_energy_eV_per_atom": 3.85, "band_gap_eV": 0.3, "gap_is_direct": false, "least_direct_gap_eV": 0.64, "density_g_per_cm3": 3.73, "volume_Å3_per_atom": 19.83, "magnetic_order": "antiferromagnetic", "kind_of_order_is_decided_in_this_method": true, "net_moment_μB_per_formula_unit": 0.0, "dimensions_of_bonding": 3, "is_polar": false, "nearest_neighbours_Å": {"Cu–S": 2.36, "Fe–S": 2.36, "K–S": 3.37}, "neighbours": {"K": "8 S at 3.37 Å [KS₈ cube]", "Cu": "4 S at 2.36 Å and 4 Fe at 2.76 Å [CuS₄ tetrahedron]", "Fe": "4 S at 2.36 Å and 4 Cu at 2.76 Å [FeS₄ tetrahedron]", "S": "2 Cu at 2.36 Å, 2 Fe at 2.36 Å and 4 K at 3.37 Å"}, "shortest_distances_of_other_pairs_Å": {"K–Cu": 3.8, "K–Fe": 3.8, "K–K": 3.9, "Cu–Cu": 3.9, "Fe–Fe": 3.9}, "lowest_mixture_of_other_formulas": [{"formula": "KFe2S3", "space_group": "Cmcm", "share_of_atoms": 0.343, "formation_energy_eV_per_atom": -0.91, "structure_is_from": "the Materials Project"}, {"formula": "K2Cu3FeS4", "space_group": "C222", "share_of_atoms": 0.286, "formation_energy_eV_per_atom": -0.812, "structure_is_from": "our own calculations"}, {"formula": "K3Fe2S4", "space_group": "Pnma", "share_of_atoms": 0.257, "formation_energy_eV_per_atom": -1.13, "structure_is_from": "the Materials Project"}, {"formula": "Cu", "share_of_atoms": 0.114}], "energy_above_that_mixture_meV_per_atom": 50}, "notes_on_the_results": {"notes": ["Through its 4 S, Cu shares edges with 4 Fe, and corners with 4 Cu (Cu–S–Cu 112°). Through its 4 S, Fe shares edges with 4 Cu, and corners with 4 Fe (Fe–S–Fe 112°). That count leaves out K.", "The formation energy is relative to bcc K, fcc Cu, ferromagnetic bcc Fe and orthorhombic S₈.", "In its magnetic order, a distortion strains the crystal by up to 0.3%, which is averaged out in the structure that is given."]}, "run_times": {"relaxation_and_ground_state": ["The learned potential PET-OMat, first guess at the structure, which DFT may not use (5 atoms): 11 s on 4 vCPUs (Intel Xeon).", "r²SCAN single point (5 atoms, 100 k-points, spin-polarised): 32 s on 4 vCPUs (Intel Xeon).", "r²SCAN relaxation (5 atoms, 243 k-points, spin-polarised, 5 steps): 39 s on 4 vCPUs (Intel Xeon).", "r²SCAN relaxation, 3 runs (spin-polarised, 5 steps): from 17 s (10 atoms, 108 k-points) to 83 s (20 atoms, 48 k-points) on 16 vCPUs, summing to 2.0 min.", "r²SCAN single point, 11 runs: from 13 s (5 atoms, 243 k-points, light settings) to 1.7 min (10 atoms, 128 k-points, spin-polarised, light settings) on 4 vCPUs (Intel Xeon), summing to 6.7 min.", "r²SCAN single point, 4 runs (spin-polarised): from 27 s (10 atoms, 288 k-points) to 94 s (20 atoms, 144 k-points) on 16 vCPUs (Intel Xeon), summing to 3.9 min.", "r²SCAN single point with band energies, 2 runs (10 atoms, 288 k-points, spin-polarised): 34 s (bands at 34 k-points) and 48 s (bands at 128 k-points) on 16 vCPUs (Intel Xeon).", "Together these used 2.5 vCPU-hours."]}}